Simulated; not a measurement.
{"formula": "Sc5In3", "space_group": "P6_3/mcm", "property": "Bader charges", "method": {"name": "r²SCAN, with Bader's analysis of the density", "program": "our DFT code", "known_error": "In our tests on over 100 crystals, our DFT code's and VASP's mean charges of an element differed by 0.01 e in the median, and by about 0.3 e at most, in perchlorates, where our DFT code's match a calculation with all the electrons."}, "notes": ["Sites are numbered by element in the order of the structure's list, and are given only where an element's atoms differ by 0.05 e or more.", "A Bader charge is not an oxidation state: in a salt it's usually smaller, and in an alloy it also counts how the atoms share the space.", "Our own script averages the atoms' charges, and gives any maximum of the density on a bond between two like atoms of a non-metal or metalloid to those atoms.", "Electrons between the atoms, as in an electride, count as an atom's unless the density has a maximum there."], "structure": {"cell": {"a": 8.52, "c": 6.08}, "sites": [["Sc", "4d", "1/3", "2/3", 0], ["Sc", "6g", 0.236, 0, 0.25], ["In", "6g", 0.6002, 0, 0.25]], "relaxed_in": "r²SCAN", "starting_structure": "a calculated one from the Alexandria database"}, "values": {"mean_charges_e": {"Sc": 1.3, "In": -2.17}, "charges_of_unlike_sites_e": {"Sc1": 1.38, "Sc2": 1.25}, "mean_basin_volumes_Å3": {"Sc": 15.1, "In": 38.5}}, "ground_state": {"method": "r²SCAN", "program": "our DFT code", "energy_above_hull_meV_per_atom": 41, "magnetic_order": "none"}, "run_times": {"this_property": ["Our DFT code, r²SCAN single point with Bader charges (16 atoms, 288 k-points): 56 s on 4 vCPUs (Intel Xeon)."]}}